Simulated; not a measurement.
{"formula": "SiO2", "space_group": "P4_32_12", "property": "surface energy and band edges", "of": {"face": "(1 0 0)", "termination": "O (out of SiO3), with O at 1.32 Å, Si at 1.55 Å, O at 1.84 Å, SiO2 (out of SiO3) at 1.96 Å and Si at 2.23 Å beneath it as cut"}, "method": {"name": "r²SCAN on a slab", "program": "dft"}, "notes": ["The cut isn't flat, but goes round some atoms.", "The cut breaks 6.1 Si–O (1.61 Å) bonds per nm², for the two new faces together.", "The slab is bare and stoichiometric. A learned potential (PET-OMat) chose its cut and starting positions, from which r²SCAN relaxed it, with its middle held.", "The remaining notes are on the crystal's structure and ground state.", "A real form can lie above another if it is made at high pressure or temperature. DFT can also misrank two forms, as r²SCAN puts rutile above anatase, and hcp Co above bcc.", "The gap in r²SCAN is typically 20 to 30% too narrow, by our tests."], "caution": "Some of these results are doubtful; see the notes after them.", "values": {"surface_energy_J_per_m2": null, "ionisation_energy_eV": null, "electron_affinity_eV": null}, "structure": {"cell": {"a": 7.527, "c": 8.645}, "sites": [["Si", "4a", 0.085, 0.085, 0], ["Si", "8b", 0.1194, 0.6749, 0.999], ["O", "8b", 0.0576, 0.3753, 0.404], ["O", "8b", 0.1191, 0.8836, 0.4521], ["O", "8b", 0.1359, 0.2057, 0.1469]], "relaxed_in": "r²SCAN", "starting_structure": "a measured one from the Crystallography Open Database", "slab": {"atoms": 72, "thickness_A": 15.1, "surface_cell": {"a": 7.53, "b": 8.65, "gamma": 90.0}}}, "ground_state": {"method": "r²SCAN", "program": "dft", "energy_above_hull_meV_per_atom": 11, "magnetic_order": "none"}, "notes_on_the_results": {"notes": ["More than 3.5 Å below the face, neighbouring atoms move 0.7 Å against each other as the slab relaxes, so it may no longer be a piece of this crystal. So its figures are unreliable, and none is given as a value.", "The remaining notes are on the crystal's structure and ground state.", "The crystal lies 11 meV per atom above another structure of this formula, a measured one (COD 9005017) in space group P3_221."], "on_the_method": {"known_error": "None applies, since it gives no value."}}, "run_times": {"this_property": ["The learned potential PET-OMat, first guess at the structure, which DFT may not use (36 atoms): 14 s on 4 vCPUs (AMD EPYC).", "The learned potential PET-OMat, screening and relaxations of candidate slabs, 4 runs: from 3.0 min (at most 128 atoms, 1 face) to 20 min (at most 200 atoms, 7 faces) on 16 vCPUs (AMD EPYC), summing to 37 min.", "r²SCAN relaxation in a fixed cell, 8 runs (cell with vacuum): from 4.5 min (72 atoms, 6 k-points, 8 steps) to 25 min (72 atoms, 6 k-points, 30 steps) on 16 vCPUs, summing to 2.1 h.", "r²SCAN single point, 12 runs: from 12 s (72 atoms, 4 k-points, cell with vacuum) to 2.2 min (72 atoms, 16 k-points, cell with vacuum) on 16 vCPUs, summing to 12 min.", "r²SCAN single point, 3 runs (36 atoms): from 15 s (3×3×3 k-mesh) to 28 s (36 k-points) on 4 vCPUs (Intel Xeon), summing to 71 s.", "r²SCAN single point with band energies, 3 runs (108 atoms, cell with vacuum): from 6.9 min (6 k-points, bands at 14 k-points) to 9.3 min (9 k-points, bands at 16 k-points) on 16 vCPUs, summing to 24 min.", "r²SCAN single point with band energies (36 atoms, 3×3×3 k-mesh, bands at 1 k-point): 24 s on 4 vCPUs (Intel Xeon).", "HSE06 single point with band energies (36 atoms, 3×3×3 k-mesh, bands at 2 k-points): 1.7 min on 16 vCPUs (AMD EPYC).", "HSE06 single point, 3 runs (72 atoms, 4 k-points, cell with vacuum): 14 min to 1.9 h each on 16 vCPUs (Intel Xeon), summing to 2.4 h.", "Together these used 92 vCPU-hours.", "These runs were for 5 cuts of its faces together."]}}